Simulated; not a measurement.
{"formula": "Ba3ZnW2O9", "space_group": "C2", "property": "magnetic ground state among collinear orders", "method": {"name": "r²SCAN+U (U = 3 eV on W)", "program": "dft", "known_error": "On oxides and halides with a U in our tests, it told rightly whether a magnet has a net moment or is an antiferromagnet in 158 of 184, missed measured ordered moments by 0.3 μB on average, and gave an order to 10 of 11 that really have none. Its competing phases and elements may have used any of our builds. Put on one zero, their energies agreed within 0.13 meV per atom in nine of ten, but about one magnetic run in fifty ended in another state."}, "notes": ["The moments are spins alone, and a site's is that within a sphere whose radius is about 0.4 of its atom's shortest bond. That holds only a third to three quarters of a 4d or 5d ion's spin.", "A label such as O2 counts that element's sites, in the structure's order.", "The values with spin–orbit coupling rest on a further run, with no atom moved and the spins started along c. All the others leave it out.", "The gap in r²SCAN+U may be too narrow, but a U on Mo or W can also open a gap in a crystal that is really a metal.", "The magnetic orders were compared without spin–orbit coupling, which is strong on W, and can change which is lowest.", "A U can give moments to a compound with one d electron that really has none, as it does the metal SrVO₃, and VO₂, whose ions really pair.", "With a U, an order of the d orbitals can distort a crystal far more than it really does."], "caution": "Some of these results are doubtful; see the notes after them.", "structure": {"cell": {"a": 10.057, "b": 5.728, "c": 7.068, "beta": 90.81}, "sites": [["Ba", "2a", 0, 0, 0], ["Ba", "4c", 0.1667, 0.5058, 0.3411], ["Zn", "2b", 0, 0.9978, 0.5], ["W", "4c", 0.166, 0.5041, 0.8288], ["O", "2a", 0, 0.503, 0], ["O", "4c", 0.0869, 0.7494, 0.676], ["O", "4c", 0.0879, 0.2665, 0.6823], ["O", "4c", 0.1724, 0.0101, 0.3259], ["O", "4c", 0.2471, 0.7336, 0.0018]], "relaxed_in": "r²SCAN+U (U = 3 eV on W)", "starting_structure": "a calculated one from the Alexandria database"}, "values": {"magnetic_order": "antiferromagnetic", "kind_of_order_is_decided_in_this_method": true, "net_moment_μB_per_formula_unit": 0.0, "site_moments_μB": {"W": [0.39, -0.39], "O2": [0.04, -0.04], "O4": [0.05, -0.05]}, "with_spin_orbit": {"sizes_of_spin_moments_μB": {"W": 0.38}}, "without_it_on_the_same_k_points": {"sizes_of_spin_moments_μB": {"W": 0.39}}, "list_of_orders": [{"order": "the ground state's order (spins opposed in none of the W–W pairs at 4.10 Å, all at 4.15 Å, all at 5.68 Å and none at 5.73 Å)", "energy_meV_per_magnetic_atom": -8.0}, {"order": "spins opposed in none of the W–W pairs at 4.10 Å, all at 4.15 Å, none at 5.68 Å and half at 5.73 Å", "energy_meV_per_magnetic_atom": -6.8}, {"order": "spins opposed in all of the W–W pairs at 4.10 Å, none at 4.15 Å, all at 5.68 Å and none at 5.73 Å", "energy_meV_per_magnetic_atom": -6.4}, {"order": "spins opposed in all of the W–W pairs at 4.10 Å, none at 4.15 Å, none at 5.68 Å and half at 5.73 Å", "energy_meV_per_magnetic_atom": -5.0}, {"order": "parallel spins", "energy_meV_per_magnetic_atom": 0}, {"order": "spins opposed in all of the W–W pairs at 4.10 Å, all at 4.15 Å, none at 5.68 Å and none at 5.73 Å", "energy_meV_per_magnetic_atom": 17.5}]}, "ground_state": {"method": "r²SCAN+U", "program": "dft", "energy_above_hull_meV_per_atom": 46}, "notes_on_the_results": {"notes": ["By their coarse meshes of k-points, the list's energies can be several meV off.", "The crystal's relaxation began in space group P-3m1 with 15 atoms in the primitive cell, and didn't keep that symmetry.", "The lowest calculated mixture of competing phases rests on the fitted energy of W, with which that metal's compounds are usually off by 0.1 eV for each of its atoms, and seldom by over 0.3. Alloys and other metal-rich compounds of W are left out in r²SCAN+U, and one of them might lower the mixture.", "Spins are parallel out to 4.10 Å, and opposed in all of the W–W pairs at 4.15 Å and in all at 5.68 Å. The spins form (100) layers 1.7 to 3.3 Å apart, two up and two down. The pairs that O bridges at over 140° are W–O–W at 4.10 Å (175°), all parallel; and W–O–W at 4.15 Å (180°), all opposed.", "This is the lowest state found from ten collinear starts. The list's distances and energies, per W, are from rougher runs with fewer k-points, on the structure relaxed from parallel spins. With the two compared states relaxed and with the full k-points, this state lies 8.2 meV per W below parallel spins. The list leaves out further states, from −2.5 up.", "The electrons with a U may settle in several states, and this is the lowest that a search found in this cell. The orbitals with a U have less symmetry than the starting structure, and the atoms were free to follow. A run that starts from free atoms' orbitals, with high parallel spins, ends instead in a metal. That lies 6 meV per atom above the lowest state that a search of the orbitals finds, with both on a starting guess that a learned potential had relaxed and DFT hadn't."]}}